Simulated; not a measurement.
{"formula": "YCuOSe", "space_group": "P4/nmm", "property": "point defect", "of": {"defect": "O on Se's site"}, "method": {"name": "HSE06 supercell at one k-point, with the atoms held where r²SCAN left them after a search in PBEsol, and corrected for its size", "program": "VASP 6.6.1, with our DFT code for the band gap and the permittivities, and pydefect 0.10.1 for the correction"}, "notes": ["Charges from +2 to −2 were calculated, in a supercell of 64 atoms whose images lie 11.0 Å apart. There, at one mean-value k-point, away from Γ, VASP relaxed 19 defect structures with PBEsol, and then, with r²SCAN, the best at each charge that the defect held. A relaxation stops, often at its first step in the second functional, once it is predicted to gain under 4 meV more in the first or 8 meV in the second, and that gain is counted. One that runs out of steps may have up to 50 meV left. The size correction (after Kumagai and Oba) uses a static permittivity of 14 to 21 by axis.", "An electron that might trap itself beside it wasn't sought. Only the nearest neighbours are listed, so longer bonds may be left out.", "The remaining notes are on the crystal's structure and ground state.", "r²SCAN puts Cu's and Ag's filled d levels too high, so such a compound's gap is typically 0.6 to 1.1 eV too narrow, and can close."], "caution": "Some of these results are doubtful; see the notes after them.", "structure": {"origin_choice": 2, "cell": {"a": 3.872, "c": 8.737}, "sites": [["Y", "2c", 0.25, 0.25, 0.3723], ["Cu", "2a", 0.75, 0.25, 0], ["O", "2b", 0.75, 0.25, 0.5], ["Se", "2c", 0.25, 0.25, 0.8185]], "relaxed_in": "r²SCAN", "starting_structure": "a calculated one from the Materials Cloud three-dimensional crystals database, as copied in the data set Massive Atomic Diversity"}, "values": {"host_band_gap_eV": 2.43, "stable_charges": [0, -2], "transition_levels": [{"charges": "0/-2", "above_valence_band_eV": 1.59, "below_conduction_band_eV": 0.84}]}, "ground_state": {"method": "r²SCAN", "program": "our DFT code", "energy_above_hull_meV_per_atom": 13, "magnetic_order": "none"}, "notes_on_the_results": {"notes": ["VASP then ran HSE06 on three of the defect's structures and on the perfect cell, with the atoms held. Those are the states that were stable in r²SCAN or might become so, and the hybrid hasn't tested any other charge. The valence-band top is the perfect cell's highest level, moved by r²SCAN's step from its k-point to the true top, and the gap of 2.4 eV is HSE06's by our DFT code.", "As the Fermi level rises through the gap, the defect's charge goes from 0 to −2. (0/−2) lies 1.59 eV above the valence-band top and 0.84 eV below the conduction-band bottom. It takes more than one electron at once (negative U), and there the charge −1 lies 0.16 eV higher. No positive state was found to be stable in the gap.", "Counting from the valence-band top, the study from r²SCAN's energies, in the same gap, has (0/−2) at 1.50 eV.", "At a charge of 0, it has 2 Cu at 1.91 Å and 3 Y at 2.28 to 3.29 Å, where Se had 4 Cu at 2.50 Å and 4 Y at 3.20 Å (of which 1 Y is now 3.97 Å away and 2 Cu are now 3.44 to 3.50 Å away), and lies 0.9 Å off the site. At a charge of −2, it has 2 Cu at 1.84 to 1.95 Å and 2 Y at 2.19 to 2.30 Å, where Se had 4 Cu at 2.50 Å and 4 Y at 3.20 Å (of which 2 Y are now 4.01 to 4.14 Å away and 2 Cu are now 3.37 to 4.07 Å away), and lies 1.5 Å off the site, and one Cu atom has moved 2.3 Å towards the defect's site.", "HSE06 often makes so wide a gap too narrow, by a few tenths of an eV or, in the widest, by over 2 eV, so levels may lie further from one edge or both than is given, and one just inside the true gap may be missed."], "on_the_method": {"known_error": "This sort of defect wasn't checked systematically, but donors' levels deeper than 0.1 eV were 0.3 eV from measured ones on average, and anion vacancies' 0.5 eV."}}, "run_times": {"this_property": ["Our DFT code, r²SCAN single point (8 atoms, 72 k-points): 7 s on 4 vCPUs (AMD EPYC).", "Our DFT code, HSE06 single point with band energies (8 atoms, 72 k-points, bands at 1 k-point): 24 s on 16 vCPUs (AMD EPYC).", "Our DFT code, r²SCAN single point with band energies (8 atoms, 128 k-points, bands at 4 k-points): 8 s on 4 vCPUs (AMD EPYC).", "Our DFT code, r²SCAN DFPT Γ-point phonons, permittivity and Born charges with their ground state (8 atoms, 100 k-points, further k-points of its own for the field's response): 24 s on 16 vCPUs (AMD EPYC).", "pydefect, finite-size charge corrections, 19 runs: 2 to 3 s each on 4 vCPUs (AMD EPYC), summing to 43 s.", "Its runs, timed or not, include those on the perfect crystal, and the semilocal search for the defect's structures."]}}